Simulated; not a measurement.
{"formula": "C10H14Cd2Cl4CuN4O8", "space_group": "P-1", "property": "effective masses", "method": {"name": "r²SCAN+rVV10 without spin–orbit coupling or phonons, as the bare bands' conductivity masses, averaged over each edge's carriers at 300 K", "program": "The DFT code and BoltzTraP2 26.3.1", "known_error": "We have no test on magnets or on bands as narrow as its electrons' and holes', whose masses depend strongly on the functional, and whose real carriers often hop as small polarons."}, "notes": ["A carrier's mass is the harmonic mean over directions.", "The distance to the next band is the least at one k-point, among the states within 0.1 eV of the edge.", "A density-of-states mass is that of one band with both spins which would hold as many carriers.", "The moments are held in their order, which a real crystal may have lost at 300 K. Another order, even of nearly the same energy, can halve or double a heavy mass.", "Values are capped at 50 mₑ. A heavier mass is only rough, and the interpolation's noise can make it far too light.", "Coordinates of k are in the reciprocal axes of the conventional cell.", "The remaining notes are on the crystal's structure and ground state.", "r²SCAN binds monovalent Cu in oxides too weakly against divalent Cu and the metal, by about 0.1 eV for each Cu atom in our test against measurement. So it makes Cu₂O unstable against CuO and Cu, though the real one is stable.", "Without a U, the gap in r²SCAN+rVV10 of a compound with moments on an open d shell can be several times too narrow.", "r²SCAN+rVV10 can choose the wrong magnetic order, or give one to a crystal that really has none."], "caution": "Some of these results are doubtful; see the notes after them.", "structure": {"cell": {"a": 6.649, "b": 7.975, "c": 10.29, "alpha": 75.96, "beta": 74.68, "gamma": 86.93}, "sites": [["Cu", "1a", 0, 0, 0], ["Cd", "2i", 0.2884, 0.4933, 0.4123], ["C", "2i", 0.0021, 0.7403, 0.8653], ["C", "2i", 0.0467, 0.3581, 0.2165], ["C", "2i", 0.1613, 0.6894, 0.9468], ["C", "2i", 0.2539, 0.0673, 0.1816], ["C", "2i", 0.3035, 0.1675, 0.262], ["O", "2i", 0.1696, 0.7859, 0.0283], ["O", "2i", 0.2666, 0.5586, 0.9369], ["O", "2i", 0.2918, 0.093, 0.8072], ["O", "2i", 0.4539, 0.6491, 0.1811], ["N", "2i", 0.1023, 0.1153, 0.1182], ["N", "2i", 0.2001, 0.3122, 0.2787], ["H", "2i", 0.0365, 0.5242, 0.7699], ["H", "2i", 0.2316, 0.1464, 0.7308], ["H", "2i", 0.3358, 0.9498, 0.1678], ["H", "2i", 0.3777, 0.1855, 0.8126], ["H", "2i", 0.351, 0.6872, 0.1268], ["H", "2i", 0.4282, 0.1305, 0.3128], ["H", "2i", 0.4514, 0.4294, 0.8656], ["Cl", "2i", 0.017, 0.2969, 0.6191], ["Cl", "2i", 0.4034, 0.6982, 0.5436]], "relaxed_in": "r²SCAN+rVV10", "starting_structure": "a measured one from the Crystallography Open Database"}, "values": {"electron_mass_mₑ": "over 50", "electron_masses_by_direction_mₑ": {"at 2° from [1−10]": "over 50", "at 19° from [110]": "over 50", "at 14° from the normal to the ab plane": "over 50"}, "electron_mass_within_layers_mₑ": "over 50", "electron_density_of_states_mass_mₑ": 14, "effective_density_of_conduction_states_at_300_K_per_cm3": 1.4e+21, "conduction_bottom_at": "zone-boundary point k = (0.5, −0.5, 0)", "distance_to_the_next_conduction_band_of_its_spin_eV": 0.38, "distance_to_the_conduction_bottom_of_the_other_spin_eV": 0.37, "hole_mass_mₑ": "over 50", "hole_masses_by_direction_mₑ": {"at 3° from a": 27, "at 12° from the normal to the ab plane": "over 50", "at 3° from the normal to the ac plane": "over 50"}, "hole_mass_within_layers_mₑ": 49, "hole_density_of_states_mass_mₑ": 10, "effective_density_of_valence_states_at_300_K_per_cm3": 8.4e+20, "valence_top_at": "zone-boundary point k = (0, 0.5, 0)", "distance_to_the_next_valence_band_of_its_spin_eV": 0.95, "distance_to_the_valence_top_of_the_other_spin_eV": 0.38}, "ground_state": {"method": "r²SCAN+rVV10", "program": "dft", "energy_above_hull_meV_per_atom": 169, "magnetic_order": "ferromagnetic", "kind_of_order_is_decided_in_this_method": false}, "notes_on_the_results": {"notes": ["Electrons, whose edge lies at the zone-boundary point k = (0.5, −0.5, 0): 140 mₑ at 2° from [1−10], 1200 at 19° from [110] and 5300 at 14° from the normal to the ab plane, with a harmonic mean of 370. Within the layers the mass runs from 200 mₑ at 32° from [1−1−1] to 1300 at 9° from [111], with a harmonic mean of 350. Their density-of-states mass, that of one band with both spins which would hold as many carriers as all their valleys do, is 14.3 mₑ. At the edge's own wavevector, the next band of its spin lies 0.59 eV higher. Among the states within 0.1 eV of the edge, that vertical distance falls to about 0.38 eV. The other spin's edge lies about 0.37 eV higher.", "Holes, whose edge lies at the zone-boundary point k = (0, 0.5, 0): 27.0 mₑ at 3° from a, 220 at 12° from the normal to the ab plane and 480 at 3° from the normal to the ac plane, with a harmonic mean of 69. Within the layers the mass runs from 27.0 mₑ at 3° from a to 260 at 10° from [011], with a harmonic mean of 49.0, or 35.1 with the heavier counted as 50. Their density-of-states mass, that of one band with both spins which would hold as many carriers as all their valleys do, is 10.4 mₑ. At the edge's own wavevector, the next band of its spin lies 0.99 eV lower. Among the states within 0.1 eV of the edge, that vertical distance falls to about 0.95 eV. The other spin's edge lies about 0.38 eV lower.", "HSE06 puts the conduction bottom at zone-boundary point k = (0.5, 0, 0.5), so the electrons' masses may differ from these.", "HSE06 puts the valence top at Γ, so the holes' masses may differ from these.", "The gap of these bands, 1.57 eV, is well under HSE06's, 3.85, but HSE06 can overstate the gaps of such compounds, so either may be the nearer.", "The remaining notes are on the crystal's structure and ground state.", "The magnetic order is undecided, since the lowest states are too close to rank with confidence."]}, "run_times": {"this_property": ["r²SCAN+rVV10 single point with band energies, 4 runs (43 atoms, 96 k-points, spin-polarised): from 49 s (bands at 40 k-points) to 2.1 min (bands at 320 k-points) on 16 vCPUs (AMD EPYC), summing to 5.7 min.", "BoltzTraP2, band interpolation and Boltzmann transport (43 atoms, 5 bands, 58 irreducible k-points): 4 s on 4 vCPUs (Intel Xeon).", "Together these used 91 vCPU-minutes."]}}